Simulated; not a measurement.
{"formula": "Mn8N", "space_group": "I4/mmm", "property": "electric field gradients and quadrupole couplings", "method": {"name": "r²SCAN", "program": "dft", "known_error": "In our tests on 74 crystals, none a known magnet or with a U, 83 quadrupole couplings lay typically 10% from the measured ones, but small ones can be far off, and in four salts with nearly degenerate d orbitals Fe's Mössbauer splittings were mostly 1.6 to 3 times too large."}, "notes": ["The gradients are for atoms at rest. Vzz is the tensor's principal value of largest size. A coupling is the size of eQVzz/h, for the isotope's tabulated quadrupole moment Q (Stone, IAEA, INDC(NDS)-0833, 2021). A site's number counts its element's sites in the structure's order.", "The gradients are those of the magnetic state, whose order, uneven filling of the orbitals or slight distortion can give a site a gradient or an asymmetry that the structure's symmetry forbids. Where it makes a site's atoms differ, the largest is given. An NQR line leaves out the hyperfine field of that order, which would split it.", "The remaining notes are on the crystal's structure and ground state.", "r²SCAN can give a metal moments that are too large, or that the real one lacks, and can choose the wrong order.", "r²SCAN's large moments on Mn made several metals' volumes over 5% too large in our tests."], "caution": "Some of these results are doubtful; see the notes after them.", "structure": {"cell": {"a": 6.128, "c": 6.517}, "sites": [["Mn", "4d", 0, 0.5, 0.25], ["Mn", "4e", 0, 0, 0.2977], ["Mn", "8h", 0.2362, 0.2362, 0], ["N", "2a", 0, 0, 0]], "relaxed_in": "r²SCAN", "starting_structure": "a guess, made by putting other elements into another crystal's structure, and relaxing or resizing it with learned potentials"}, "values": {"sites": {"Mn1": {"Vzz_1e21_V_per_m2": 0.73, "asymmetry": 0.0, "Vzz_axis": "along c", "isotope": "55Mn", "quadrupole_coupling_size_MHz": 5.8, "highest_NQR_line_MHz": 1.74}, "Mn2": {"Vzz_1e21_V_per_m2": -5.23, "asymmetry": 0.0, "Vzz_axis": "along c (towards a neighbouring N)", "isotope": "55Mn", "quadrupole_coupling_size_MHz": 41.7, "highest_NQR_line_MHz": 12.5}, "Mn3": {"Vzz_1e21_V_per_m2": -3.85, "asymmetry": 0.61, "Vzz_axis": "at right angles to c (towards a neighbouring N)", "isotope": "55Mn", "quadrupole_coupling_size_MHz": 30.7, "highest_NQR_line_MHz": 8.67}, "N": {"Vzz_1e21_V_per_m2": -0.74, "asymmetry": 0.0, "isotope": "14N", "quadrupole_coupling_size_MHz": 0.365, "highest_NQR_line_MHz": 0.273}}}, "ground_state": {"method": "r²SCAN", "program": "dft", "energy_above_hull_meV_per_atom": 14, "magnetic_order": "ferrimagnetic"}, "notes_on_the_results": {"notes": ["By Löwdin's projections, Mn1's d orbitals hold 5.50 electrons, and dxy + dx²−y² − (dxz + dyz)/2 − dz² is +0.04, with z along the axis of Vzz; Mn2's d orbitals hold 5.64 electrons, and dxy + dx²−y² − (dxz + dyz)/2 − dz² is 0.00, with z along the axis of Vzz; Mn3's d orbitals hold 5.58 electrons, and dxy + dx²−y² − (dxz + dyz)/2 − dz² is +0.02, with z along the axis of Vzz. These counts move charge from anions to cations, so they compare only between sites with like neighbours, and to about 0.03 electron. A positive imbalance makes Vzz more positive, but uneven p orbitals, which aren't counted, often outweigh it.", "At N, a coarser mesh of k-points may change the gradient by up to a quarter, or by 0.04 × 10²¹ V/m² where it is small.", "The remaining notes are on the crystal's structure and ground state.", "The crystal's relaxation moved far from the starting structure.", "The crystal's relaxation began in space group Fm-3m with 9 atoms in the primitive cell, and didn't keep that symmetry.", "Against the structure on which the magnetic orders were first compared, the lowest one's relaxation strains the crystal by up to 17.3% and shifts atoms by up to 0.35 Å."]}, "run_times": {"this_property": ["r²SCAN single point with electric field gradients, 2 runs (9 atoms, spin-polarised): 41 s (1,536 k-points) and 53 s (15×15×15 k-mesh) on 16 vCPUs (AMD EPYC).", "r²SCAN single point (9 atoms, 9×9×9 k-mesh, spin-polarised): 71 s on 4 vCPUs (AMD EPYC).", "Together these used 30 vCPU-minutes."]}}